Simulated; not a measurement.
{"property": "adsorption energy", "adsorbate": "SiCl2", "adsorbate_name": "silicon dichloride", "adsorbate_formula": "Cl2Si", "surface": "α-quartz SiO₂(0001) with 9.7 geminal silanols per nm²", "series": ["Adsorption of SiCl2 on hydroxylated SiO₂, changing its form and face"], "definition": "The energy of the slab with one adsorbate, less those of the relaxed clean slab and the free adsorbate, so that a negative one means binding. It has no zero-point, thermal or spin–orbit term.", "method": "Plane-wave PAW DFT, with a dipole correction and Gaussian smearing of 0.01 eV, extrapolated to none. r²SCAN+rVV10 relaxed the slabs at a cutoff of 570 eV with the Γ point. rev-vdW-DF2, RPBE-D3, HSE06-D3 and ωB97M-V are self-consistent single points on those structures, at 510 eV (570 for ωB97M-V). D3 is the dftd3 library's, with zero damping for RPBE and Becke–Johnson damping for HSE06. The free adsorbate is in a box, at Γ. The DFT code's cutoffs are the middle of a smooth edge, and its single points have its search for lower electronic states. The slab's runs have no spin, and that with the adsorbate was tested for a magnetic state.", "slab": "The slab was cut from the bulk crystal, with five planes of Si. Its lowest layers are held at the bulk's places, and their cut bonds are capped with OH. Its top was annealed with the learned potential PET-MAD-S 1.6, and r²SCAN+rVV10 then chose among several forms. Its cell has 35 Si, 84 O and 28 H, and one adsorbate on one side, which is 0.70 per nm².", "search": "The learned potential PET-MAD with D3 proposed poses from 80 starts and 24 further moves. DFT took a few steps in 10 trials, and went on to relax 4. The search was for the whole molecule, and didn't look for its reactions, whose products may lie much lower. Starts were put in contact, so a barrier may lie between the gas and a structure here.", "known_errors": "Against 14 measured energies of small molecules on hydroxylated silica, r²SCAN+rVV10 failed our check. It missed them by 0.51 eV on average (95% of their mean), mostly binding too strongly, and changes between like cases by 0.30 eV (326%). The other methods' errors in the energies were 83% in rev-vdW-DF2, 78% in RPBE-D3, 101% in HSE06-D3 and 93% in ωB97M-V. All but one of those cases set a powder against the best site of a small patch of glass, which has deep hollows and strained Si. They leave out additions across a Si–O bond, by a rule made after the first results. On quartz, the one crystal, r²SCAN+rVV10's error was 5%. None of those adsorbates had Cl or Si. In 76 adsorptions of molecules on silicon and, less often, its oxide and nitride, mostly weak ones, the mean differences from our values corrected to CCSD(T) were 8% (0.05 eV) for r²SCAN+rVV10, 10% for rev-vdW-DF2, 12% for ωB97M-V, 15% for RPBE-D3 and 17% for HSE06-D3. In 70 random cases, two searches that were at least as thorough as this one differed by over 0.05 eV in five (by up to 1.2 eV, or about 50%), and in a sixth only one of them found a minimum with the molecule whole. So a lower structure is missed in a few per cent or more. In 25 cases, 1.3 to 2 times the area moved the energy by 0.02 eV on average (1%), and 0.19 at most. In 27 cases on nine crystalline faces, a slab half as thick again moved it by 0.01 eV on average (1%) and 0.08 at most, but on rutile TiO₂(110) the thickness moved it by up to 0.3 eV (12%).", "adsorption_energy_eV": {"r²SCAN+rVV10": -0.83, "rev-vdW-DF2": -0.68, "RPBE-D3": -0.57, "HSE06-D3": -0.85, "ωB97M-V": -0.79}, "agreement": "The 5 functionals agree on the sign. They span 0.28 eV, or 34% of r²SCAN+rVV10's value.", "in_r²SCAN+rVV10": {"geometry": {"about": "A bond here is a distance within 0.4 Å of the sum of two covalent radii, or 0.3 Å with H.", "binding": "Its Si is bonded to 1 O of the surface. It accepts 1 hydrogen bond.", "bonds_to_the_surface": {"adsorbate Si (which had bonds to 2 Cl) to surface O (which had bonds to 1 H and 1 Si)": {"ang": [1.97], "bond_index_ICOBI": [0.45]}}, "hydrogen_bonds_ang": [{"surface O–H···Cl": 2.17}], "height_of_its_lowest_Cl_over_the_outermost_O_ang": 1.92, "its_most_changed_bonds_free_and_adsorbed_ang": {"Si–Cl": [[2.079, 2.178], [2.08, 2.154]]}, "angles_free_and_adsorbed_deg": {"at its bonded Si": [[101.5], [99.4]]}, "largest_move_in_the_slab_but_for_H_ang": {"O": 0.45}, "shortest_distance_to_its_periodic_images_ang": 9.86}, "parts_of_the_energy_eV": {"straining_the_slab": 0.46, "straining_the_adsorbate": 0.11, "joining_the_two_in_those_shapes": -1.4}, "rVV10's_term_within_the_whole_eV": -0.26, "bader_charges_e": {"net_on_the_adsorbate's_atoms": 0.03, "at_its_closest_bonds_before_and_after": {"adsorbate Si (which had bonds to 2 Cl)": [1.51, 1.57], "surface O (which had bonds to 1 H and 1 Si)": [-1.47, -1.55]}}, "dipole_of_the_free_adsorbate_debye": 0.78, "shift_of_the_vacuum_level_on_adsorption_eV": 0.42, "vibrations": {"about": "Harmonic and unscaled. The slab is fixed but for atoms bonded to the adsorbate (unless 6.5 or more times as heavy as their partner), so some modes are partly the slab's. The zero-point change is with all of it fixed. The adsorbed list has only modes with over 12% of their kinetic energy on the adsorbate, so it may lack the Si–O stretching against the surface, in which mostly the slab's lighter atom moves. Modes against the surface are rough, and those under 100 cm⁻¹ aren't listed.", "free_per_cm": [509, 504, 197], "adsorbed_per_cm": [451, 413, 328, 207, 190, 137, 104], "change_of_zero_point_energy_on_adsorption_eV": 0.03}, "structure": {"about": "In Å, from the slab's nearest atom, with z along the outward normal.", "cell_ang": [[12.878, 0.0, 0.0], [-6.439, 11.153, 0.0], [0.0, 0.0, 30.0]], "adsorbate": ["Si 0.24 0.04 1.96", "Cl -0.84 1.93 2.04", "Cl 2.24 0.80 1.71"], "nearest_atoms_of_the_slab": ["O 0.00 0.00 0.00", "H 0.34 2.66 0.38", "H -0.97 -0.03 -0.23", "O 0.81 3.07 -0.37", "H 2.91 3.37 0.04", "H 3.82 -1.36 0.00", "Si 1.07 -0.62 -1.14", "O 2.24 0.39 -1.58", "H 5.09 0.59 -0.13", "O 1.85 -1.87 -0.50", "O 4.77 -1.16 -0.06", "O 3.85 3.61 -0.05", "H 1.43 -2.72 -0.25", "O -2.71 -0.17 -0.45", "H -1.75 5.03 -0.08"]}}, "orbital_levels_from_the_vacuum_eV": {"about": "A thin slab's edges differ from a thick crystal's, and may be those of either face. An empty level within 1.2 eV of the vacuum is left out.", "r²SCAN+rVV10": {"clean_slab_over_the_whole_zone": {"highest_filled": -8.37, "lowest_empty": -1.91}, "free_adsorbate": {"highest_filled": -6.88, "lowest_empty": -3.58}, "with_the_adsorbate_on_the_mesh": {"highest_filled": -6.35, "lowest_empty": -2.3, "shares_of_those_on_the_adsorbate": [0.9, 0.01]}}, "HSE06": {"clean_slab_over_the_whole_zone": {"highest_filled": -9.29, "lowest_empty": -1.64}, "free_adsorbate": {"highest_filled": -7.41, "lowest_empty": -3.29}, "with_the_adsorbate_on_the_mesh": {"highest_filled": -6.82, "lowest_empty": -2.02, "shares_of_those_on_the_adsorbate": [0.91, 0.01]}}}, "runs_below": "They are those on the slab with its adsorbate, and any that ran out of memory. The references' had like inputs, and are left out with their warnings. The first steps were stopped after six on purpose, which the DFT code can call a failure.", "run_times": ["search for poses with the learned potential PET-MAD-S 1.6.0 and D3 (150 atoms): 1,626 s on 16 vCPUs (AMD EPYC).", "r²SCAN+rVV10 first steps from several poses in the DFT code, 3 runs (150 atoms): 150 to 831 s each on 8 vCPUs (AMD EPYC, Intel Xeon).", "r²SCAN+rVV10 relaxation, 4 runs (150 atoms): 86 to 373 s each on 8 vCPUs (AMD EPYC, Intel Xeon).", "r²SCAN+rVV10 forces at displaced structures, for vibrations, in the DFT code (150 atoms): 620 s on 8 vCPUs (AMD EPYC).", "r²SCAN+rVV10 single point, 2 runs (150 atoms): 108 to 396 s each on 8 vCPUs (AMD EPYC, Intel Xeon).", "rev-vdW-DF2 and RPBE single points (150 atoms): 52 s on 8 vCPUs (AMD EPYC).", "HSE06 single point (150 atoms): 235 s on 8 vCPUs (AMD EPYC).", "ωB97M-V single point (150 atoms): 942 s on 8 vCPUs (AMD EPYC)."]}